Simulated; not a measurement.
{"material": "Rh(111) on Y₂Si₂O₇(111) (thortveitite structure)", "family": "metal films on oxides and halides", "design": {"metal": "Rh(111)", "substrate": "Y2Si2O7(111)"}, "interface": "Rh(111) on Y₂Si₂O₇(111) (thortveitite structure)", "metal_structure": "fcc", "model": "A clean film on a clean face, at 0 K. It is strained to a common cell with at least six of its atoms to a layer, and never to a smaller one or a multiple of that, even where the two lattices match, so it usually meets the face at many different sites. The work of adhesion is the work to part them, or twice the metal's surface energy if that is less. The contact angle follows from it by the Young–Dupré equation.", "method": "r²SCAN+rVV10 with PAW at 450 eV, in the DFT code. The learned potential PET-MAD searched for the face's reconstruction and the film's placing, and DFT relaxed the lowest that it found, with the ceramic's lower half held and the film's outer layers rigid. There is no dipole correction. Each material's crystal and surface energy, and an insulator's band edges, were calculated once beforehand, and aren't among this design's timed runs.", "check_against_measurements": {"summary": "The work of adhesion was compared with published wetting, mostly read at second hand (Harding 1970, Ogino 1973, Li 1992, Gladkikh 2015, and others). Nearly all is of liquid drops, whose works were divided by 0.78, the median ratio of the liquids' measured tensions to the calculated surface energies. On 46 pairs, changes were 0.73 J/m² off, against 0.84 for predicting none, but changes of substrate alone were no better than predicting none, and Fe, Co and Ni on silica came out about 1 J/m² too low. So the least change is supported only for a change of metal. A single contact angle, fitted to all pairs, does better, at 0.60. Pairs that reacted in the laboratory were left out, though some are allowed here, such as Ti on MgO. The angle was not scored, and the height and the barrier are unchecked. Three pairs that were found later, on Y₂O₃ and BaTiO₃, were missed by 0.4 to 0.6 J/m², and leave those figures nearly as they are. Only 16 of the listed crystals were compared, so the rest are unchecked, as are films of Sb, Bi and compounds.", "properties": {"work of adhesion": {"bar": "missed, with an error in a change of 0.73 J/m² where at most 0.45 was allowed, and 73% of signs right where 80% were needed", "least_change_taken_as_resolved": "0.8 J/m²"}}, "failed": {"a work of adhesion's change between two substrates": "an error in a change of 0.68 J/m², against a bar of 0.45 and 0.60 for predicting no change"}}, "known_limit": "The work to part is the strained film's, while the metal's surface energy is the unstrained one. The contact angle, the cap on the work of adhesion and any interface energy therefore mix the two, and may be biased where the strain changes the film's area by over 5%, as it does in this cell. The size of that bias wasn't calculated.", "work_of_adhesion_J_per_m2": 1.0, "work_to_part_J_per_m2": 1.0, "work_to_part_before_sides_relax_J_per_m2": 1.31, "work_to_part_by_PET_MAD_J_per_m2": 0.61, "given_back_as_sides_relax_J_per_m2": {"film": 0.14, "ceramic": 0.17}, "contact_angle_degrees": 129, "metal_surface_energy_J_per_m2": 2.67, "ceramic_surface_energy_mean_of_both_faces_J_per_m2": 1.54, "first_layer_above_highest_ceramic_atom_angstrom": 2.09, "first_layer_to_nearest_ceramic_atom": {"Rh–O": {"least_angstrom": 2.11, "mean_angstrom": 2.92, "film_atoms": 15, "film_atoms_near_the_least": 4, "near_means_within_angstrom": 0.35}, "Rh–Y": {"least_angstrom": 2.78, "mean_angstrom": 3.61, "film_atoms": 15, "film_atoms_near_the_least": 3, "near_means_within_angstrom": 0.35}, "Rh–Si": {"least_angstrom": 3.24, "mean_angstrom": 3.83, "film_atoms": 15, "film_atoms_near_the_least": 7, "near_means_within_angstrom": 0.35}}, "in_the_top_angstrom_of_a_cell_of_the_bare_face": "3 O, 1 Y and 1 Si", "area_angstrom2": 87.5, "film_principal_strains": [-0.0297, -0.0327], "angle_as_laid_between_film_shortest_in_plane_bond_and_face_shortest_repeat_degrees": 23.5, "k_mesh": [3, 2, 1], "electron_barrier_with_HSE06_edges_eV": 2.84, "ceramic_HSE06_gap_on_its_mesh_eV": 6.62, "barrier_range_over_the_middle_atoms_eV": 1.0, "barrier_definition": "The bulk's HSE06 conduction edge, lined up on the electrostatic potential at the slab's middle atoms, less the slab's r²SCAN+rVV10 Fermi level. The range is the span of those atoms' line-ups. That span is between single sites of a thin, relaxed slab, and isn't the mean's error. In 173 test designs the innermost atoms alone moved the mean by at most about 0.25 eV.", "bulk_HSE06_and_r2SCAN_edges_seconds_on_16_CPUs": 20, "crystals": ["Y₂Si₂O₇ is indexed in C2/m, with a = 6.875 Å, b = 8.963 Å, c = 4.717 Å, β = 101.7°, as DFT relaxed it. It started from the Crystallography Open Database's entry 2013549, which PET-MAD relaxed first."], "structure_relaxed_by_PET_MAD": {"cell_angstrom": [[-0.879, 7.744, 0.0], [-11.296, 0.0, 0.0], [0.0, 0.0, 28.406]], "elements": ["O", "O", "Y", "Y", "O", "O", "Si", "Si", "O", "O", "O", "O", "O", "O", "Si", "Si", "O", "O", "Y", "Y", "O", "O", "O", "O", "Y", "Y", "O", "O", "Si", "Si", "O", "O", "O", "O", "O", "O", "Si", "Si", "O", "O", "Y", "Y", "O", "O", "O", "O", "Y", "Y", "O", "O", "Si", "Si", "O", "O", "O", "O", "O", "O", "Si", "Si", "O", "O", "Y", "Y", "O", "O", "Rh", "Rh", "Rh", "Rh", "Rh", "Rh", "Rh", "Rh", "Rh", "Rh", "Rh", "Rh", "Rh", "Rh", "Rh", "Rh", "Rh", "Rh", "Rh", "Rh", "Rh", "Rh", "Rh", "Rh", "Rh", "Rh", "Rh", "Rh", "Rh", "Rh", "Rh", "Rh", "Rh", "Rh", "Rh", "Rh", "Rh", "Rh", "Rh", "Rh", "Rh", "Rh", "Rh", "Rh", "Rh", "Rh", "Rh", "Rh", "Rh", "Rh", "Rh", "Rh", "Rh", "Rh", "Rh", "Rh", "Rh", "Rh", "Rh", "Rh"], "positions_angstrom": [[-4.476, 7.568, 5.5], [-10.124, 7.568, 5.5], [-3.905, 5.251, 6.072], [-9.553, 5.251, 6.072], [-5.594, 3.976, 5.797], [-11.243, 3.976, 5.797], [-2.469, 0.519, 6.473], [-8.117, 0.519, 6.473], [-2.454, 6.92, 6.782], [-8.102, 6.92, 6.782], [-1.197, 1.606, 6.3], [-6.845, 1.606, 6.3], [-2.489, 3.855, 6.63], [-8.137, 3.855, 6.63], [-1.007, 3.266, 6.777], [-6.656, 3.266, 6.777], [-3.44, 1.176, 7.596], [-9.088, 1.176, 7.596], [-6.134, 7.64, 7.173], [-11.782, 7.64, 7.173], [-4.836, 6.021, 7.923], [-10.484, 6.021, 7.923], [-6.079, 3.315, 8.317], [-0.431, 3.315, 8.317], [-4.222, 2.353, 9.202], [-9.871, 2.353, 9.202], [-0.126, 0.644, 9.217], [-5.774, 0.644, 9.217], [-4.184, 5.828, 9.404], [-9.832, 5.828, 9.404], [-3.308, 4.454, 9.479], [-8.956, 4.454, 9.479], [-3.219, 7.075, 9.834], [-8.867, 7.075, 9.834], [-2.252, 1.912, 10.258], [-7.904, 1.908, 10.317], [-1.362, 0.552, 10.279], [-7.0, 0.546, 10.291], [-5.451, 5.73, 10.448], [-11.105, 5.718, 10.428], [-1.33, 3.969, 10.262], [-6.978, 3.992, 10.256], [-5.231, 2.966, 11.237], [-10.844, 2.975, 11.273], [-0.734, 0.308, 11.777], [-6.365, 0.286, 11.782], [-5.96, 6.411, 12.515], [-11.62, 6.418, 12.466], [-2.071, 5.031, 11.989], [-7.71, 4.998, 12.048], [-4.754, 2.962, 12.792], [-10.528, 3.035, 12.871], [-3.521, 2.01, 13.019], [-9.366, 2.042, 13.301], [-4.357, 4.542, 13.247], [-10.053, 4.614, 13.274], [-3.913, 6.936, 12.842], [-9.577, 6.989, 12.728], [-3.072, 5.573, 13.124], [-8.763, 5.629, 13.09], [-11.919, 2.822, 13.707], [-5.997, 2.595, 13.784], [-1.887, 0.957, 13.662], [-7.592, 1.01, 13.64], [-1.921, 6.185, 14.146], [-7.672, 6.269, 14.15], [-17.343, 7.816, 16.322], [-19.728, 8.844, 16.433], [-10.52, 7.302, 16.31], [-12.898, 8.342, 16.39], [-15.281, 9.383, 16.353], [-17.674, 10.367, 15.833], [-20.004, 11.407, 16.352], [-10.818, 9.866, 16.304], [-13.146, 10.893, 15.774], [-15.555, 11.902, 16.324], [-17.042, 5.206, 16.335], [-19.424, 6.257, 16.196], [-11.092, 12.438, 16.256], [-12.619, 5.741, 16.152], [-14.998, 6.78, 16.342], [-16.467, 6.597, 18.525], [-18.846, 7.62, 18.544], [-9.626, 6.076, 18.467], [-12.007, 7.093, 18.523], [-14.393, 8.154, 18.538], [-16.783, 9.195, 18.499], [-19.134, 10.222, 18.543], [-9.941, 8.661, 18.547], [-12.309, 9.714, 18.514], [-14.67, 10.734, 18.51], [-17.064, 11.742, 18.486], [-18.557, 5.049, 18.522], [-10.238, 11.248, 18.519], [-12.624, 12.275, 18.35], [-14.094, 5.558, 18.521], [-15.587, 5.39, 20.718], [-17.964, 6.422, 20.718], [-8.751, 4.874, 20.718], [-11.127, 5.906, 20.718], [-13.504, 6.939, 20.718], [-15.88, 7.971, 20.718], [-18.257, 9.004, 20.718], [-9.044, 7.455, 20.718], [-11.42, 8.488, 20.718], [-13.797, 9.52, 20.718], [-16.174, 10.553, 20.718], [-18.55, 11.585, 20.718], [-9.337, 10.036, 20.718], [-11.714, 11.069, 20.718], [-14.09, 12.102, 20.718], [-17.367, 7.799, 22.906], [-19.744, 8.832, 22.906], [-10.531, 7.283, 22.906], [-12.907, 8.316, 22.906], [-15.284, 9.348, 22.906], [-17.66, 10.381, 22.906], [-20.037, 11.413, 22.906], [-10.824, 9.864, 22.906], [-13.2, 10.897, 22.906], [-15.577, 11.93, 22.906], [-17.074, 5.218, 22.906], [-19.45, 6.25, 22.906], [-11.117, 12.446, 22.906], [-12.614, 5.734, 22.906], [-14.99, 6.767, 22.906]]}, "structure_relaxed_by_DFT": {"cell_angstrom": [[-0.879, 7.744, 0.0], [-11.296, 0.0, 0.0], [0.0, 0.0, 28.406]], "elements": ["O", "O", "Y", "Y", "O", "O", "Si", "Si", "O", "O", "O", "O", "O", "O", "Si", "Si", "O", "O", "Y", "Y", "O", "O", "O", "O", "Y", "Y", "O", "O", "Si", "Si", "O", "O", "O", "O", "O", "O", "Si", "Si", "O", "O", "Y", "Y", "O", "O", "O", "O", "Y", "Y", "O", "O", "Si", "Si", "O", "O", "O", "O", "O", "O", "Si", "Si", "O", "O", "Y", "Y", "O", "O", "Rh", "Rh", "Rh", "Rh", "Rh", "Rh", "Rh", "Rh", "Rh", "Rh", "Rh", "Rh", "Rh", "Rh", "Rh", "Rh", "Rh", "Rh", "Rh", "Rh", "Rh", "Rh", "Rh", "Rh", "Rh", "Rh", "Rh", "Rh", "Rh", "Rh", "Rh", "Rh", "Rh", "Rh", "Rh", "Rh", "Rh", "Rh", "Rh", "Rh", "Rh", "Rh", "Rh", "Rh", "Rh", "Rh", "Rh", "Rh", "Rh", "Rh", "Rh", "Rh", "Rh", "Rh", "Rh", "Rh", "Rh", "Rh", "Rh", "Rh"], "positions_angstrom": [[-4.476, 7.568, 5.5], [-10.124, 7.568, 5.5], [-3.905, 5.251, 6.072], [-9.553, 5.251, 6.072], [-5.594, 3.976, 5.797], [-11.243, 3.976, 5.797], [-2.469, 0.519, 6.473], [-8.117, 0.519, 6.473], [-2.454, 6.92, 6.782], [-8.102, 6.92, 6.782], [-1.197, 1.606, 6.3], [-6.845, 1.606, 6.3], [-2.489, 3.855, 6.63], [-8.137, 3.855, 6.63], [-1.007, 3.266, 6.777], [-6.656, 3.266, 6.777], [-3.44, 1.176, 7.596], [-9.088, 1.176, 7.596], [-6.134, 7.64, 7.173], [-11.782, 7.64, 7.173], [-4.836, 6.021, 7.923], [-10.484, 6.021, 7.923], [-6.079, 3.315, 8.317], [-0.431, 3.315, 8.317], [-4.222, 2.353, 9.202], [-9.871, 2.353, 9.202], [-0.126, 0.644, 9.217], [-5.774, 0.644, 9.217], [-4.184, 5.828, 9.404], [-9.832, 5.828, 9.404], [-3.308, 4.454, 9.479], [-8.956, 4.454, 9.479], [-3.219, 7.075, 9.834], [-8.867, 7.075, 9.834], [-2.25, 1.916, 10.234], [-7.904, 1.908, 10.317], [-1.365, 0.556, 10.274], [-6.999, 0.547, 10.289], [-5.452, 5.738, 10.443], [-11.114, 5.719, 10.41], [-1.326, 3.972, 10.266], [-6.971, 4.003, 10.265], [-5.252, 2.96, 11.227], [-10.852, 2.974, 11.268], [-0.733, 0.32, 11.765], [-6.343, 0.284, 11.765], [-5.936, 6.428, 12.532], [-11.618, 6.434, 12.458], [-2.064, 5.044, 11.955], [-7.678, 4.993, 12.055], [-4.772, 2.934, 12.785], [-10.548, 3.043, 12.872], [-3.546, 1.958, 12.953], [-9.405, 2.03, 13.308], [-4.337, 4.505, 13.229], [-10.047, 4.623, 13.247], [-3.884, 6.91, 12.846], [-9.572, 6.991, 12.626], [-3.056, 5.54, 13.118], [-8.764, 5.646, 13.049], [-11.926, 2.852, 13.726], [-5.994, 2.566, 13.798], [-1.885, 0.981, 13.635], [-7.601, 1.013, 13.583], [-1.883, 6.107, 14.138], [-7.71, 6.328, 14.118], [-17.346, 7.806, 16.283], [-19.74, 8.833, 16.361], [-10.522, 7.288, 16.265], [-12.895, 8.324, 16.319], [-15.284, 9.365, 16.298], [-17.687, 10.376, 15.924], [-20.021, 11.412, 16.303], [-10.809, 9.858, 16.248], [-13.149, 10.887, 15.878], [-15.569, 11.91, 16.284], [-17.059, 5.209, 16.288], [-19.426, 6.25, 16.18], [-11.101, 12.445, 16.254], [-12.644, 5.742, 16.161], [-15.004, 6.772, 16.301], [-16.472, 6.592, 18.485], [-18.844, 7.622, 18.49], [-9.629, 6.075, 18.434], [-12.01, 7.101, 18.474], [-14.395, 8.144, 18.489], [-16.783, 9.189, 18.446], [-19.14, 10.212, 18.488], [-9.941, 8.652, 18.488], [-12.312, 9.7, 18.462], [-14.665, 10.725, 18.445], [-17.063, 11.735, 18.432], [-18.56, 5.043, 18.475], [-10.231, 11.239, 18.468], [-12.613, 12.27, 18.366], [-14.097, 5.555, 18.475], [-15.587, 5.384, 20.666], [-17.964, 6.417, 20.666], [-8.751, 4.868, 20.666], [-11.127, 5.901, 20.666], [-13.504, 6.933, 20.666], [-15.88, 7.966, 20.666], [-18.257, 8.998, 20.666], [-9.044, 7.449, 20.666], [-11.42, 8.482, 20.666], [-13.797, 9.515, 20.666], [-16.173, 10.547, 20.666], [-18.55, 11.58, 20.666], [-9.337, 10.031, 20.666], [-11.714, 11.064, 20.666], [-14.09, 12.096, 20.666], [-17.367, 7.794, 22.854], [-19.743, 8.826, 22.854], [-10.53, 7.277, 22.854], [-12.907, 8.31, 22.854], [-15.283, 9.342, 22.854], [-17.66, 10.375, 22.854], [-20.036, 11.408, 22.854], [-10.824, 9.859, 22.854], [-13.2, 10.891, 22.854], [-15.577, 11.924, 22.854], [-17.074, 5.212, 22.854], [-19.45, 6.245, 22.854], [-11.117, 12.44, 22.854], [-12.614, 5.728, 22.854], [-14.99, 6.761, 22.854]]}, "run_times": ["search of a film's placings with PET-MAD (126 atoms): 226 s on 16 vCPUs (AMD EPYC).", "r²SCAN+rVV10 relaxation of a slab, 5 runs (60 to 126 atoms): 30 to 320 s each on 16 vCPUs (AMD EPYC).", "r²SCAN+rVV10 levels of a slab (126 atoms): 80 s on 16 vCPUs (AMD EPYC)."]}